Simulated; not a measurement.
{"formula": "Ta2PdSe6", "space_group": "C2/m", "property": "Bader charges", "method": {"name": "r²SCAN+rVV10, with Bader's analysis of the density", "program": "our DFT code", "known_error": "In our tests on over 100 crystals, our DFT code's and VASP's mean charges of an element differed by 0.01 e in the median, and by about 0.3 e at most, in perchlorates, where our DFT code's match a calculation with all the electrons."}, "notes": ["Sites are numbered by element in the order of the structure's list, and are given only where an element's atoms differ by 0.05 e or more.", "A Bader charge is not an oxidation state: in a salt it's usually smaller, and in an alloy it also counts how the atoms share the space.", "Our own script averages the atoms' charges, and gives any maximum of the density on a bond between two like atoms of a non-metal or metalloid to those atoms.", "Electrons between the atoms, as in an electride, count as an atom's unless the density has a maximum there.", "The values leave out spin–orbit coupling."], "structure": {"cell": {"a": 12.609, "b": 3.386, "c": 10.505, "beta": 116.43}, "sites": [["Pd", "2a", 0, 0, 0], ["Ta", "4i", 0.3194, 0, 0.7091], ["Se", "4i", 0.0083, 0, 0.2387], ["Se", "4i", 0.217, 0, 0.1264], ["Se", "4i", 0.3401, 0, 0.4602]], "relaxed_in": "r²SCAN+rVV10", "starting_structure": "a calculated one from the Materials Project"}, "values": {"mean_charges_e": {"Pd": 0.12, "Ta": 1.82, "Se": -0.63}, "charges_of_unlike_sites_e": {"Se1": -0.57, "Se2": -0.59, "Se3": -0.71}, "mean_basin_volumes_Å3": {"Pd": 18.6, "Ta": 13.1, "Se": 26.0}}, "ground_state": {"method": "r²SCAN+rVV10", "program": "our DFT code", "energy_above_hull_meV_per_atom": 0, "magnetic_order": "none"}, "run_times": {"this_property": ["Our DFT code, r²SCAN+rVV10 single point with Bader charges (9 atoms, 432 k-points): 25 s on 16 vCPUs (AMD EPYC)."]}}